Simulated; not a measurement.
{"formula": "K3Mo10O30", "space_group": "C2/m", "property": "sound speeds, the Debye temperature, and rough estimates of the thermal conductivity", "method": {"name": "Christoffel's equation for sound, starting from the crystal as relaxed in r²SCAN+rVV10", "program": "dft", "run_in": "r²SCAN+rVV10", "by_quantity": ["Debye temperature, longitudinal speed of sound, transverse speed of sound: r²SCAN+rVV10, from the elastic constants"], "in_general": "The elastic constants, from strained cells in the ground state's own method, give the speeds and the Debye temperature. Cahill's model gives the conductivity of a glass, and Slack's formula a rough one for the crystal, with no scattering calculated and the anharmonicity guessed from Poisson's ratio. In our test on 51 measured crystals, with r²SCAN's elastic constants, Slack's was typically off by a factor of 2.6, either way. The ground state's own program gives the stresses. Our own scripts fit the elastic constants to them, and apply the published formulas."}, "caution": "Some of these results are doubtful; see the notes after them.", "values": {"longitudinal_sound_speed_of_a_polycrystal_in_km/s": 5.08, "shear_sound_speed_of_a_polycrystal_in_km/s": 3.03, "Debye_mean_of_the_sound_speeds_in_km/s": 3.1, "highest_sound_speed_in_any_direction_in_km/s": 7.94, "lowest_sound_speed_in_any_direction_in_km/s": 2.21, "acoustic_impedance_of_a_polycrystal_in_MRayl": 22.1, "Debye_temperature_from_the_elastic_constants_in_K": 385, "least_lattice_thermal_conductivity_at_300_K_by_Cahill's_model_in_W/(m_K)": 0.96, "lattice_thermal_conductivity_at_300_K_by_Slack's_formula_in_W/(m_K)": null}, "structure": {"cell": {"a": 18.109, "b": 7.521, "c": 9.824, "beta": 117.61}, "sites": [["K", "2a", 0, 0, 0], ["K", "4i", 0.3136, 0, 0.7829], ["Mo", "4i", 0.2723, 0, 0.3265], ["Mo", "8j", 0.0806, 0.2449, 0.455], ["Mo", "8j", 0.1373, 0.2508, 0.8475], ["O", "4e", 0.25, 0.25, 0], ["O", "4i", 0.0807, 0, 0.4882], ["O", "4i", 0.1409, 0, 0.8312], ["O", "4i", 0.1798, 0, 0.1632], ["O", "4i", 0.2481, 0, 0.4753], ["O", "4i", 0.3448, 0, 0.1879], ["O", "4i", 0.4119, 0, 0.5096], ["O", "8j", 0.0372, 0.2535, 0.6473], ["O", "8j", 0.0871, 0.2822, 0.9535], ["O", "8j", 0.1021, 0.2457, 0.305], ["O", "8j", 0.1863, 0.2579, 0.6595]], "relaxed_in": "r²SCAN+rVV10", "starting_structure": "a measured one from the Crystallography Open Database"}, "notes_on_the_results": {"notes": ["Sound, from the elastic constants by the DFT code's r²SCAN+rVV10: in a polycrystal 5.08 km/s lengthwise and 3.03 in shear, from a bulk modulus of 58.9 GPa, a shear modulus of 40.2 GPa and a density of 4.36 g/cm³. Its acoustic impedance is 22.1 MRayl.", "The three waves' speeds in km/s are 4.01, 2.84 and 2.69 along a; 7.94, 3.37 and 2.54 along b; 4.17, 2.74 and 2.68 along c. Over all directions they range from 2.21 to 7.94.", "Debye temperature: 385 K, from a mean speed of 3.10 km/s, which is over the single crystal's directions and weights the slowest waves most.", "Cahill's model gives 0.96 W/(m K) at 300 K for the conductivity that its lattice would have as a glass, which is roughly the least that it could have.", "In r²SCAN+rVV10 it is a metal, whose electrons carry and scatter heat, so Slack's estimate is left out.", "A strain moves atoms by up to 0.12 Å, so a constant may depend on the strain's size."]}, "run_times": {"this_calculation": ["r²SCAN+rVV10 relaxation in a fixed cell for the elastic constants, 19 runs (43 atoms, 294 k-points): from 7.7 min to 40 min (both of those: 9 steps) on 16 vCPUs, summing to 6.4 h.", "r²SCAN+rVV10 single point for the elastic constants (43 atoms, 294 k-points): 2.3 min on 16 vCPUs (Intel Xeon).", "Together these used 103 vCPU-hours."]}}